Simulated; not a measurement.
{"formula": "BaGaSnH", "space_group": "P3m1", "property": "large polarons", "method": {"name": "r²SCAN, by Fröhlich's model and Feynman's solution of it, from the band masses, the Born charges and the vibrations at Γ", "program": "dft", "known_error": "In our tests on six simple semiconductors and halides, the electrons' coupling lay within 20% of the value that follows from measurements in five (listed by Devreese, arXiv:cond-mat/0004497) and was half of it in CuCl (whose measured phonon we took from memory), and holes, edges of d or f bands and compounds of Pb, Bi or Po weren't tested."}, "notes": ["Spin–orbit coupling is left out. Where an edge is made of the levels of Sn, other than s levels, it can change that carrier's mass severalfold, and the other values change with the mass.", "Masses are in electron masses, at the polar phonons' energy from each band edge, and α is the Fröhlich coupling. The model leaves out short-range forces, which can trap a carrier whatever its α.", "The remaining notes are on the crystal's structure and ground state.", "With spin–orbit coupling a gap in r²SCAN is usually too narrow, so it needn't be nearer the real one than the gap without."], "caution": "Some of these results are doubtful; see the notes after them.", "structure": {"cell": {"a": 4.561, "c": 5.387}, "sites": [["Ba", "1a", 0, 0, 0], ["Ga", "1b", "1/3", "2/3", 0.4172], ["Sn", "1c", "2/3", "1/3", 0.5419], ["H", "1b", "1/3", "2/3", 0.0985]], "relaxed_in": "r²SCAN", "starting_structure": "a calculated one from the Materials Project"}, "values": {"electron_frohlich_coupling": 0.093, "electron_polaron_binding_meV": 3.1, "electron_polaron_mass_m_e": 0.044, "hole_frohlich_coupling": 0.162, "hole_polaron_binding_meV": 5.5, "hole_polaron_mass_m_e": 0.19, "mean_longitudinal_polar_phonon_meV": 35}, "ground_state": {"method": "r²SCAN", "program": "dft", "energy_above_hull_meV_per_atom": 0, "magnetic_order": "none"}, "notes_on_the_results": {"notes": ["ε∞ is 15.62 and ε₀ is 20.3, and 1/ε∞ − 1/ε₀, as a mean over directions, is 0.0160. The longitudinal polar modes that screen most lie between 13 and 155 meV. One mean stands for them only roughly.", "Electrons, at A: the conductivity mass is 0.043, and α uses ⟨√m⟩² = 0.051. Summed over the polar modes, α is 0.09, and with a mean phonon of 34 meV the length √(ħ/2mω) is 46.9 Å. The polaron is bound by 3.1 meV, and its mass is 0.044. With the band's anisotropy, the coupling is taken to add to the polaron's mass as α = 0.10 would in a round band. By direction and band, the masses run from about 0.029 to 0.24 or more, so one mass stands for them only roughly.", "Holes, at A: the conductivity mass is 0.18, and α uses ⟨√m⟩² = 0.16, over 2 bands. Summed over the polar modes, α is 0.16, and with a mean phonon of 34 meV the length √(ħ/2mω) is 26.4 Å. The polaron is bound by 5.5 meV, and its mass is 0.19. By direction and band, the masses run from about 0.027 to 1.1 or more, so one mass stands for them only roughly.", "With so narrow a calculated gap, ε∞ and a light band's mass can be far off, and the polarons' values with them.", "The remaining notes are on the crystal's structure and ground state.", "At its size, the gap in r²SCAN is typically 20 to 40% too narrow, by our tests, and can be under half the real one."]}, "run_times": {"this_property": ["r²SCAN DFPT Γ-point phonons, permittivity and Born charges with their ground state (4 atoms, 448 k-points, 1,183-point k-mesh for the density and further k-points of its own for the field's response): 34 s on 16 vCPUs (AMD EPYC).", "r²SCAN single point with band energies (4 atoms, 288 k-points, bands at 56 k-points): 11 s on 4 vCPUs (AMD EPYC).", "Together these used 9.8 vCPU-minutes."]}}